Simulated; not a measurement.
{"formula": "AgBiP2Se6", "space_group": "R-3", "property": "relaxed structure and ground state", "method": {"name": "AM05", "program": "VASP 6.6.1", "in_general": "The crystal is relaxed with density functional theory in VASP, a plane-wave PAW code, using AM05, a GGA functional, with spin. DFT starts from a learned potential's guess (PET-MAD or PET-OMat) where that lies near the starting structure, and from the starting structure too where the guess goes far. A few collinear magnetic orders are tried wherever a moment survives, and the relaxation keeps the starting symmetry unless such an order lowers it. All this is at 0 K, for perfectly ordered crystals, without zero-point energy, spin–orbit coupling, a Hubbard U or long-range dispersion forces. VASP gives the energies, forces and stresses, and our own optimiser moves the atoms and the cell, with the stress corrected for the finite cutoff.", "caveats": ["Spin–orbit coupling, which is left out, may narrow or close this gap. In our tests on 266 insulators with bismuth, pooled over methods from PBE and r²SCAN to hybrids and G₀W₀, it took 0.45 eV off the gap in the median, and up to 1.7."]}, "caution": "Some of these results are doubtful; see the notes after them.", "structure": {"cell": {"a": 6.636, "c": 65.948}, "sites": [["Ag", "6c", 0, 0, 0.0911], ["Bi", "6c", 0, 0, 0.4131], ["P", "6c", 0, 0, 0.2338], ["P", "6c", 0, 0, 0.2681], ["Se", "18f", 0.0095, 0.3878, 0.6099], ["Se", "18f", 0.0053, 0.6395, 0.8899]], "relaxed_in": "AM05", "starting_structure": "a measured one from the Crystallography Open Database", "before_relaxation": {"space_group": "R-3", "cell": {"a": 6.652, "c": 39.615}, "sites": [["Ag", "6c", 0, 0, 0.0944], ["Bi", "6c", 0, 0, 0.412], ["P", "6c", 0, 0, 0.2221], ["P", "6c", 0, 0, 0.279], ["Se", "18f", 0.0012, 0.3761, 0.6278], ["Se", "18f", 0.0098, 0.6437, 0.8712]]}}, "values": {"volume_Å3_per_atom": 41.91, "density_g_per_cm3": 3.38, "formation_energy_eV_per_atom": -0.197, "band_gap_eV": 1.45, "least_direct_gap_eV": 1.54, "magnetic_order": "none"}, "measured": ["The calculation began from the structure of COD 4327327 (Gave et al., Inorganic Chemistry, 2005, doi:10.1021/ic050357+)."], "notes_on_the_results": {"notes": ["Relaxed AgBiP₂Se₆: space group R-3, 20 atoms in the primitive cell, 41.91 Å³ per atom, 3.38 g/cm³", "Neighbours: Ag has 6 Se (3 at 2.72 and 3 at 3.03 Å) [AgSe₆ octahedron, uneven bonds, angles 70 to 100°]. Bi has 6 Se (3 at 2.94 and 3 at 2.96 Å) [BiSe₆ octahedron, angles 79 to 96°]. P1 has 3 Se at 2.21 Å and 1 P at 2.26 Å. P2 has 3 Se at 2.19 Å and 1 P at 2.26 Å. Se1 has 1 P at 2.19 Å, 1 Bi at 2.96 Å and 1 Ag at 3.03 Å. Se2 has 1 P at 2.21 Å, 1 Ag at 2.72 Å and 1 Bi at 2.94 Å. The shortest Ag–Bi distance is 3.90 Å.", "The strongest bonds, judged by their lengths, form layers, and the shortest contact between those is Se–Se at 7.75 Å.", "DFT ends in this structure both from the starting structure and from a learned potential's guess.", "Formation energy: −0.197 eV per atom, from fcc Ag (space group Fm-3m), rhombohedral Bi (space group R-3m), black P (space group Cmce; measured enthalpies usually start from red P or else from white P, which lies higher) and trigonal Se (space group P3_121).", "Magnetism: no moments survive from a start with parallel spins.", "Band gap (AM05): 1.45 eV, indirect, from a point near k = (0.19, 0.1, 0.17) to Γ. At their nearest, the two edges' k-points lie 0.28 Å⁻¹ apart. The least direct gap is 1.54 eV, at Γ. Spin–orbit coupling, which is left out, may narrow or close this gap. In our tests on 266 insulators with bismuth, pooled over methods from PBE and r²SCAN to hybrids and G₀W₀, it took 0.45 eV off the gap in the median, and up to 1.7. Here k is in the reciprocal axes of the conventional cell."], "on_the_method": {"caveats": ["Its layers, chains or molecules are all but unbound in this functional, so its volume probably depends on where the relaxation stopped."]}}, "run_times": {"this_calculation": ["VASP, AM05 single point, 2 runs (20 atoms, 16 k-points, spin-polarised, light settings): 59 s to 1.9 min each on 32 vCPUs (AMD EPYC).", "The learned potential PET-OMat, finite-difference Hessian to precondition DFT's relaxation, 7 runs (20 atoms): 8 to 14 s each on 4 vCPUs (AMD EPYC), summing to 79 s.", "VASP, AM05 relaxation, 6 runs (20 atoms): from 11 min (16 k-points, 10 steps) to 33 min (25 k-points, 3 steps) on 32 vCPUs, summing to 2.0 h.", "VASP, AM05 relaxation, unconverged (20 atoms, 16 k-points, 26 steps): 12 min on 32 vCPUs (AMD EPYC).", "VASP, AM05 single point with band energies (20 atoms, 16 k-points, bands at 75 k-points): 15 min on 32 vCPUs (AMD EPYC).", "Together these used 80 vCPU-hours."]}}